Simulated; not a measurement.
{"series": "Capture at the (+2/+1) level of La_Al in α-Al₂O₃, alone and with a neighbouring defect", "what_changes": "the neighbour", "about": "These values are gathered from the members' own records, and the series may have further members that aren't given here. A pair of members is compared in the methods that have both. The methods disagree on it if two put it in opposite orders, each by more than any stated margin, and it's otherwise too close to tell if one is within that margin. Signs are counted likewise. A percentage is null where the mean size is within the margin. Agreement between methods doesn't show that they're right.", "quantities": [{"quantity": "the level above the valence band, in eV", "methods_and_checks": ["DFT, in supercells of 120 to 224 sites, with the screened hybrid HSE06, r²SCAN with 1/ε∞ of exact exchange (DD-r²SCAN), the middle-range hybrid HISS and plain r²SCAN. Each has its own band edges and its own curves, along the line between the two charges' minima. A small v is a vacancy. HSE06's levels passed their lab check, missing 55 measured ones, mostly in Si, Ge and GaN, by 0.13 eV on average (10% of the gap), while HISS's and r²SCAN's failed it. HSE06's differences within a host missed by 0.14 eV, nearly their own mean size, its only three in oxides were about 0.4 eV too shallow, and no gate oxide or silicon nitride was checked."], "members": [{"member": "La_Al", "note": "Its own record has further notes. It's outside the gap in r²SCAN.", "HSE06": 0.38, "DD-r²SCAN": 1.38, "HISS": 0.83}, {"member": "La_Al–v_Al", "note": "+1 is never the stable charge. Its own record has further notes. Its +1 is a form that was reached from a neighbouring charge, 0.35 eV (4% of the gap) under the search's, and other members may have such a form uncounted. The search for starts, in HSE06 or r²SCAN, met a state well under its own lowest La_Al–v_Al(+2), at this charge or another, in which the host had rearranged further or another defect had formed. That state wasn't taken as a start. The search for starts, in HSE06 or r²SCAN, met a state well under its own lowest La_Al–v_Al(+1), at this charge or another, in which the host had rearranged further or another defect had formed. That state wasn't taken as a start.", "HSE06": 0.86, "DD-r²SCAN": 1.95, "HISS": 1.4, "r²SCAN": 0.09}, {"member": "La_Al–H_i", "note": "Its own record has further notes. It's outside the gap in r²SCAN. The search for starts, in HSE06 or r²SCAN, met a state well under its own lowest La_Al–H_i(+2), at this charge or another, in which the host had rearranged further or another defect had formed. That state wasn't taken as a start.", "HSE06": 0.45, "DD-r²SCAN": 1.42, "HISS": 0.88}, {"member": "C_Al–La_Al", "HSE06": 1.13, "DD-r²SCAN": 2.06, "HISS": 1.54, "r²SCAN": 0.54}, {"member": "C_O–La_Al", "note": "+1 is never the stable charge. Its own record has further notes. In C_O–La_Al(+2), C has left its site. In C_O–La_Al(+1), C has left its site."}, {"member": "La_Al–O_i", "note": "Its own record has further notes. It's outside the gap in r²SCAN.", "HSE06": 0.45, "DD-r²SCAN": 1.43, "HISS": 0.89, "r²SCAN": -0.13}, {"member": "F_O–La_Al", "note": "Its own record has further notes. It's outside the gap in r²SCAN. The search for starts, in HSE06 or r²SCAN, met a state well under its own lowest F_O–La_Al(+2), at this charge or another, in which the host had rearranged further or another defect had formed. That state wasn't taken as a start.", "HSE06": 0.51, "DD-r²SCAN": 1.49, "HISS": 0.95, "r²SCAN": -0.08}, {"member": "La_Al–Mg_Al", "note": "Its own record has further notes. It's outside the gap in r²SCAN. The search for starts, in HSE06 or r²SCAN, met a state well under its own lowest La_Al–Mg_Al(+1), at this charge or another, in which the host had rearranged further or another defect had formed. That state wasn't taken as a start.", "HSE06": 0.31, "DD-r²SCAN": 1.35, "HISS": 0.79, "r²SCAN": -0.31}, {"member": "La_Al–Si_Al", "note": "Its own record has further notes. It's outside the gap in r²SCAN.", "HSE06": 0.49, "DD-r²SCAN": 1.46, "HISS": 0.92, "r²SCAN": -0.06}, {"member": "Cl_O–La_Al", "note": "Its own record has further notes. The search for starts, in HSE06 or r²SCAN, met a state well under its own lowest Cl_O–La_Al(+2), at this charge or another, in which the host had rearranged further or another defect had formed. That state wasn't taken as a start.", "HSE06": 0.59, "DD-r²SCAN": 1.57, "HISS": 1.03, "r²SCAN": 0.01}, {"member": "Ca_Al–La_Al", "note": "Its own record has further notes. It's outside the gap in r²SCAN. The search for starts, in HSE06 or r²SCAN, met a state well under its own lowest Ca_Al–La_Al(+2), at this charge or another, in which the host had rearranged further or another defect had formed. That state wasn't taken as a start. The search for starts, in HSE06 or r²SCAN, met a state well under its own lowest Ca_Al–La_Al(+1), at this charge or another, in which the host had rearranged further or another defect had formed. That state wasn't taken as a start.", "HSE06": 0.4, "DD-r²SCAN": 1.35, "HISS": 0.82, "r²SCAN": -0.17}, {"member": "La_Al–Zn_Al", "note": "Its own record has further notes. It's outside the gap in r²SCAN. The search for starts, in HSE06 or r²SCAN, met a state well under its own lowest La_Al–Zn_Al(+2), at this charge or another, in which the host had rearranged further or another defect had formed. That state wasn't taken as a start. The search for starts, in HSE06 or r²SCAN, met a state well under its own lowest La_Al–Zn_Al(+1), at this charge or another, in which the host had rearranged further or another defect had formed. That state wasn't taken as a start.", "HSE06": 0.41, "DD-r²SCAN": 1.5, "HISS": 0.96}, {"member": "Ga_Al–La_Al", "note": "Its own record has further notes. It's outside the gap in r²SCAN.", "DD-r²SCAN": 1.34, "HISS": 0.79, "r²SCAN": -0.16}, {"member": "Ge_Al–La_Al", "note": "Its own record has further notes. It's outside the gap in r²SCAN.", "HSE06": 0.47, "DD-r²SCAN": 1.45, "HISS": 0.91, "r²SCAN": -0.08}, {"member": "La_Al–Y_Al", "note": "Its own record has further notes. It's outside the gap in r²SCAN.", "HSE06": 0.47, "DD-r²SCAN": 1.47, "HISS": 0.93, "r²SCAN": -0.13}, {"member": "La_Al–Zr_Al", "note": "Its own record has further notes. It's outside the gap in r²SCAN.", "HSE06": 0.48, "DD-r²SCAN": 1.45, "HISS": 0.91, "r²SCAN": -0.05}, {"member": "La_Al–La_Al", "note": "Its own record has further notes. It's outside the gap in r²SCAN. The search for starts, in HSE06 or r²SCAN, met a state well under its own lowest La_Al–La_Al(+2), at this charge or another, in which the host had rearranged further or another defect had formed. That state wasn't taken as a start.", "HSE06": 0.5, "DD-r²SCAN": 1.52, "HISS": 0.97, "r²SCAN": -0.08}, {"member": "Hf_Al–La_Al", "note": "Its own record has further notes. It's outside the gap in r²SCAN.", "HSE06": 0.47, "DD-r²SCAN": 1.43, "HISS": 0.89, "r²SCAN": -0.08}]}, {"quantity": "the mean of the two charges' relaxation energies, in eV", "methods_and_checks": ["DFT, in supercells of 120 to 224 sites, with the screened hybrid HSE06, r²SCAN with 1/ε∞ of exact exchange (DD-r²SCAN), the middle-range hybrid HISS and plain r²SCAN. Each has its own band edges and its own curves, along the line between the two charges' minima. A small v is a vacancy. These missed their lab check: 20 in HSE06, mostly in GaN, were too large by 0.17 eV on average (53% of their mean), as an offset and not a factor, though changes within a host were good to 28%."], "members": [{"member": "La_Al", "note": "Its own record has further notes.", "HSE06": 1.21, "DD-r²SCAN": 1.65, "HISS": 1.63, "r²SCAN": 0.57}, {"member": "La_Al–v_Al", "note": "+1 is never the stable charge. Its own record has further notes. Its +1 is a form that was reached from a neighbouring charge, 0.35 eV (4% of the gap) under the search's, and other members may have such a form uncounted."}, {"member": "La_Al–H_i", "note": "Its own record has further notes. r²SCAN's rests on an extended curve.", "HSE06": 1.37, "DD-r²SCAN": 1.7, "HISS": 1.68, "r²SCAN": 0.85}, {"member": "C_Al–La_Al", "HSE06": 1.36, "DD-r²SCAN": 1.54, "HISS": 1.56, "r²SCAN": 0.96}, {"member": "C_O–La_Al", "note": "+1 is never the stable charge. Its own record has further notes. In C_O–La_Al(+2), C has left its site. In C_O–La_Al(+1), C has left its site."}, {"member": "La_Al–O_i", "note": "Its own record has further notes. r²SCAN's rests on an extended curve.", "HSE06": 1.31, "DD-r²SCAN": 1.69, "HISS": 1.67, "r²SCAN": 0.85}, {"member": "F_O–La_Al", "note": "Its own record has further notes. r²SCAN's rests on an extended curve.", "HSE06": 1.39, "DD-r²SCAN": 1.72, "HISS": 1.7, "r²SCAN": 0.9}, {"member": "La_Al–Mg_Al", "note": "Its own record has further notes. HSE06's and r²SCAN's rest on an extended curve. In HSE06, DD-r²SCAN, HISS and r²SCAN La_Al–Mg_Al(+1) changes its electronic state on the way to the conduction band, probably as its remaining hole hops to the carrier's atom.", "HSE06": 1.28, "DD-r²SCAN": 1.67, "HISS": 1.64, "r²SCAN": 0.61}, {"member": "La_Al–Si_Al", "note": "Its own record has further notes. r²SCAN's rests on an extended curve.", "HSE06": 1.34, "DD-r²SCAN": 1.68, "HISS": 1.66, "r²SCAN": 0.72}, {"member": "Cl_O–La_Al", "note": "Its own record has further notes.", "HSE06": 1.37, "DD-r²SCAN": 1.69, "HISS": 1.67, "r²SCAN": 0.82}, {"member": "Ca_Al–La_Al", "note": "Its own record has further notes."}, {"member": "La_Al–Zn_Al", "note": "Its own record has further notes.", "HSE06": 1.2, "DD-r²SCAN": 1.56, "HISS": 1.53}, {"member": "Ga_Al–La_Al", "note": "Its own record has further notes. HSE06's and r²SCAN's rest on an extended curve.", "HSE06": 1.27, "DD-r²SCAN": 1.65, "HISS": 1.62, "r²SCAN": 0.57}, {"member": "Ge_Al–La_Al", "note": "Its own record has further notes. r²SCAN's rests on an extended curve.", "HSE06": 1.34, "DD-r²SCAN": 1.67, "HISS": 1.65, "r²SCAN": 0.73}, {"member": "La_Al–Y_Al", "note": "Its own record has further notes. HSE06's and r²SCAN's rest on an extended curve.", "HSE06": 1.43, "DD-r²SCAN": 1.69, "HISS": 1.66, "r²SCAN": 0.58}, {"member": "La_Al–Zr_Al", "note": "Its own record has further notes. r²SCAN's rests on an extended curve.", "HSE06": 1.32, "DD-r²SCAN": 1.65, "HISS": 1.63, "r²SCAN": 0.71}, {"member": "La_Al–La_Al", "note": "Its own record has further notes.", "HSE06": 1.23, "DD-r²SCAN": 1.69, "HISS": 1.65, "r²SCAN": 0.52}, {"member": "Hf_Al–La_Al", "note": "Its own record has further notes. r²SCAN's rests on an extended curve.", "HSE06": 1.32, "DD-r²SCAN": 1.65, "HISS": 1.63, "r²SCAN": 0.72}]}, {"quantity": "the classical barrier to capturing a hole, in eV, where the level is in the gap and the curves give one under 2.5", "methods_and_checks": ["DFT, in supercells of 120 to 224 sites, with the screened hybrid HSE06, r²SCAN with 1/ε∞ of exact exchange (DD-r²SCAN), the middle-range hybrid HISS and plain r²SCAN. Each has its own band edges and its own curves, along the line between the two charges' minima. A small v is a vacancy. These missed their lab check: half of 16 in HSE06 were 0.12 to 2.3 eV where the measured activation energy is under 0.09, so a high one doesn't show that the real capture is slow."], "members": [{"member": "La_Al", "note": "Its own record has further notes. DD-r²SCAN's and HISS's rest on an extended curve. In HSE06 the carrier moves to other atoms on the way to the valence band, and the curves follow it.", "DD-r²SCAN": 0.0, "HISS": 0.09}, {"member": "La_Al–v_Al", "note": "+1 is never the stable charge. Its own record has further notes. Its +1 is a form that was reached from a neighbouring charge, 0.35 eV (4% of the gap) under the search's, and other members may have such a form uncounted."}, {"member": "La_Al–H_i", "note": "Its own record has further notes. DD-r²SCAN's and HISS's rest on an extended curve.", "DD-r²SCAN": 0.0, "HISS": 0.09}, {"member": "C_Al–La_Al", "HSE06": 0.0, "HISS": 0.02, "r²SCAN": 0.03}, {"member": "C_O–La_Al", "note": "+1 is never the stable charge. Its own record has further notes. In C_O–La_Al(+2), C has left its site. In C_O–La_Al(+1), C has left its site."}, {"member": "La_Al–O_i", "note": "Its own record has further notes. DD-r²SCAN's and HISS's rest on an extended curve.", "DD-r²SCAN": 0.0, "HISS": 0.09}, {"member": "F_O–La_Al", "note": "Its own record has further notes. HSE06's, DD-r²SCAN's and HISS's rest on an extended curve.", "DD-r²SCAN": 0.0, "HISS": 0.07}, {"member": "La_Al–Mg_Al", "note": "Its own record has further notes. DD-r²SCAN's and HISS's rest on an extended curve.", "DD-r²SCAN": 0.01}, {"member": "La_Al–Si_Al", "note": "Its own record has further notes. HSE06's, DD-r²SCAN's and HISS's rest on an extended curve.", "DD-r²SCAN": 0.0, "HISS": 0.07}, {"member": "Cl_O–La_Al", "note": "Its own record has further notes. DD-r²SCAN's and HISS's rest on an extended curve.", "HSE06": 0.08, "DD-r²SCAN": 0.0, "HISS": 0.05}, {"member": "Ca_Al–La_Al", "note": "Its own record has further notes."}, {"member": "La_Al–Zn_Al", "note": "Its own record has further notes. DD-r²SCAN's and HISS's rest on an extended curve.", "DD-r²SCAN": 0.0, "HISS": 0.05}, {"member": "Ga_Al–La_Al", "note": "Its own record has further notes. DD-r²SCAN's and HISS's rest on an extended curve.", "DD-r²SCAN": 0.0, "HISS": 0.09}, {"member": "Ge_Al–La_Al", "note": "Its own record has further notes. HSE06's, DD-r²SCAN's and HISS's rest on an extended curve.", "DD-r²SCAN": 0.0, "HISS": 0.07}, {"member": "La_Al–Y_Al", "note": "Its own record has further notes. HSE06's, DD-r²SCAN's and HISS's rest on an extended curve.", "DD-r²SCAN": 0.0, "HISS": 0.08}, {"member": "La_Al–Zr_Al", "note": "Its own record has further notes. HSE06's, DD-r²SCAN's and HISS's rest on an extended curve.", "DD-r²SCAN": 0.0, "HISS": 0.06}, {"member": "La_Al–La_Al", "note": "Its own record has further notes. HSE06's, DD-r²SCAN's and HISS's rest on an extended curve.", "DD-r²SCAN": 0.0, "HISS": 0.07}, {"member": "Hf_Al–La_Al", "note": "Its own record has further notes. HSE06's, DD-r²SCAN's and HISS's rest on an extended curve.", "DD-r²SCAN": 0.0, "HISS": 0.07}]}]}